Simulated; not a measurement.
{"formula": "Zn2SnO4", "space_group": "Cmmm", "property": "point defect", "of": {"defect": "Li on Zn's site"}, "method": {"name": "r²SCAN supercell at one k-point, searched from several starting structures in PBEsol, corrected for its size, and set against HSE06's band edges", "program": "VASP 6.6.1, with our DFT code for the band edges and the permittivity, and pydefect 0.10.1 for the correction", "known_error": "Twenty-four acceptors' levels were 0.26 eV from measured ones on average, and mostly too deep, and localised holes were up to 0.8 eV too deep; formation energies were 0.5 eV off for Schottky and Frenkel pairs, nearly all in halides, and a like calculation of neutral oxygen vacancies was 0.8 eV off."}, "notes": ["Charges from +1 to −1 were calculated, in a supercell of 63 atoms whose images lie 9.5 Å apart. There, at one mean-value k-point, away from Γ, VASP relaxed nine defect structures with PBEsol, and then, with r²SCAN, the best at each charge that the defect held. A relaxation stops, often at its first step in the second functional, once it is predicted to gain under 4 meV more in the first or 8 meV in the second, and that gain is counted. One that runs out of steps may have up to 50 meV left. The size correction (after Kumagai and Oba) uses a static permittivity of 9 to 41 by axis.", "The remaining notes are on the crystal's structure and ground state.", "The gap of an oxide of Zn, Cd, In or tetravalent Sn in r²SCAN is often half the real one."], "caution": "Some of these results are doubtful; see the notes after them.", "values": {"host_band_gap_eV": 2.48, "stable_charges": [0, -1], "further_charges_may_be_stable": true, "transition_levels": [{"charges": "0/-1", "above_valence_band_eV": 1.08, "below_conduction_band_eV": 1.4, "kind": "hole localised at the defect"}], "formation_energy_with_fermi_level_at_valence_band_top_eV": {"0": 1.32, "-1": 2.4}, "formation_energy_with_fermi_level_in_mid_gap_eV": 1.16, "growth_for_these_energies": {"favours_the_defect": "most", "chemical_potentials_from_elements_at_0_K_eV": {"Li": -2.93, "Zn": -2.17}, "in_equilibrium_with": ["the phases into which the crystal would decompose, in its place", "O₂ gas at 1000 K and 1 bar", "solid SnO₂ from the Materials Project", "solid ZnO from the Materials Project", "solid Li₂ZnSn₃O₈ from the Materials Project"]}, "unpaired_electrons": {"0": 1, "-1": 0}, "capture_of_a_carrier": {"charge_before": 0, "captures": "electron", "zero_phonon_line_eV": 1.4, "relaxation_energy_eV": 0.92, "mean_phonon_energy_meV": 49, "huang_rhys_factor": 18.6, "classical_barrier_to_nonradiative_capture_eV": 0.06, "emission_peak_if_radiative_eV": null, "emission_width_at_300_K_eV": null}}, "structure": {"cell": {"a": 5.701, "b": 8.912, "c": 3.222}, "sites": [["Zn", "4i", 0, 0.163, 0], ["Sn", "2c", 0.5, 0, 0.5], ["O", "4g", 0.2533, 0, 0], ["O", "4j", 0, 0.2759, 0.5]], "relaxed_in": "r²SCAN", "starting_structure": "a guess, made by putting other elements into another crystal's structure, and relaxing or resizing it with learned potentials"}, "ground_state": {"method": "r²SCAN", "program": "our DFT code", "energy_above_hull_meV_per_atom": 51, "magnetic_order": "none"}, "notes_on_the_results": {"notes": ["Aligned by the mean electrostatic potential, HSE06's valence-band top lies 0.89 eV below r²SCAN's, and its conduction-band bottom 0.27 eV above r²SCAN's, whose gap is 1.33 eV with the supercell's settings. These values leave out spin–orbit coupling, which hardly changes the ground state's gap. Unless it is said below, a deep level stays put while those edges move, so its depth changes by that edge's shift.", "At the level (0/−1) the hole is localised on a single O (one with 1 Li, 1 Sn and 1 Zn neighbours). Its energy is taken from the orbital that it empties, in the distorted cell with that orbital filled, since r²SCAN would spread it out, and moves with the valence-band top from r²SCAN to HSE06. It isn't known whether the defect can turn positive, since no starting structure put a second hole into the first one's distortion.", "At a charge of −1, it has 4 O at 1.87 to 2.08 Å, where Zn had 4 O at 1.90 to 2.05 Å. At a charge of 0 the defect has the localised hole. 65% of its orbital is on one O, with 21% in all on two more O nearby. The first O's bond to Li, of 1.87 Å, lengthens by 0.08 Å, its bond to Zn, of 1.88 Å, lengthens by 0.05 Å, and its bond to Sn, of 1.96 Å, lengthens by 0.12 Å. Farther out, two O at 2.92 Å move most, by 0.24 Å inwards.", "These energies put the crystal 51 meV per atom above its competing phases of other formulas, so it is taken as level with them, which narrows the chemical potentials' range or fixes them.", "At a charge of 0 the defect can capture an electron from the conduction-band bottom, which frees 1.40 eV. The atoms then move, by 2.3 amu^½ Å in mass-weighted distance, and give 0.92 eV to phonons, so the emission peaks at 0.48 eV. Of that relaxation, 0.34 eV is the correction for the cell's size, mostly for the ions' polarisation beyond it. The motion and its forces are only those within the cell. By the forces that set off that motion, the phonons' mean energy is 49 meV, and so the Huang–Rhys factor is 19. That makes the band 0.50 eV wide at half its height in the cold, and 0.58 eV at 300 K. The two states' parabolas cross 0.06 eV up, which is the classical barrier to capture without light. Any error in HSE06's gap passes into these energies. Stiff modes rule the phonons' mean energy, so the Huang–Rhys factor is a lower bound. By these energies so much of what the capture frees goes to phonons that it would hardly give light, so its peak and width are only for information. In our tests in GaN, this method's emission peaks were 0.15 to 0.9 eV too low.", "By this method a hole also traps itself in the perfect crystal, by 0.55 eV, so no more than the rest of its depth binds it to the defect.", "With the Fermi level at the valence-band top, the formation energy is 2.92 eV at a charge of +1. By these runs that charge is never stable, and in a larger cell the defect may not keep it.", "O₂ is taken as no richer than at 1000 K and 1 bar, and all else is at 0 K. With the Fermi level less than 0.08 eV below the conduction-band bottom its energy is below zero, so it would form until it had pushed the Fermi level back. No growth is in equilibrium with so unstable a crystal. Its own atoms' chemical potentials are on average 0.05 eV higher than those that are used, and one element's may be many times that, which would shift the formation energies, but not the levels.", "Only the nearest neighbours are listed, so longer bonds may be left out. HSE06 often makes so wide a gap too narrow, by a few tenths of an eV or, in the widest, by over 2 eV, so levels may lie further from one edge or both than is given, and one just inside the true gap may be missed. The edges' error also passes into the formation energies of charged states, and of those with a shallow or localised carrier.", "The remaining notes are on the crystal's structure and ground state.", "Another structure of this formula, one from the Materials Project in space group Imma, lies 32 meV per atom below the crystal."]}, "run_times": {"this_property": ["Our DFT code, r²SCAN single point (7 atoms, 120 k-points): 4 s on 4 vCPUs (AMD EPYC).", "Our DFT code, HSE06 single point with band energies (7 atoms, 225 k-points, bands at 3 k-points): 39 s on 16 vCPUs (AMD EPYC).", "Our DFT code, r²SCAN single point with band energies (7 atoms, 250 k-points, bands at 4 k-points): 6 s on 4 vCPUs (AMD EPYC).", "Our DFT code, r²SCAN DFPT Γ-point phonons, permittivity and Born charges with their ground state (7 atoms, 288 k-points, further k-points of its own for the field's response): 37 s on 16 vCPUs (AMD EPYC).", "pydefect, finite-size charge corrections, 12 runs: 2 to 3 s each on 4 vCPUs (AMD EPYC), summing to 27 s.", "Its runs, timed or not, include those on the perfect crystal, and any on an element, but not those behind its hull of competing phases."]}}